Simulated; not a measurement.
{"formula": "SrRhF5", "space_group": "C2/c", "property": "spin–orbit splittings at the band edges", "method": {"name": "r²SCAN with spin–orbit coupling", "program": "dft", "known_error": "In our tests on 11 semiconductors with no atom heavier than tellurium, r²SCAN's split-off energies were typically 5% under the measured ones (in Carrier and Wei, arXiv:cond-mat/0403409), while its gaps are usually too narrow, and its spin splittings have had only one test against measurement (Sakano et al., arXiv:1205.3005)."}, "notes": ["The bands, and so the gap, were made self-consistent with spin–orbit coupling, with no atom moved.", "The crystal has an inversion, which with time reversal keeps every level twofold, so no band's spins are split.", "Coordinates of k are in the reciprocal axes of the conventional cell.", "The remaining notes are on the crystal's structure and ground state.", "In our tests on compounds of Rh, Ir, Pd, Pt or Au with oxygen or a halogen, the gap in r²SCAN was typically 30 to 50% narrower than HSE06's, which may itself be too wide."], "values": {"r²SCAN_gap_without_the_coupling_eV": 1.13, "r²SCAN_gap_with_the_coupling_eV": 1.1, "valence_top_at": "zone-boundary point k = (1, 0, 0)", "conduction_bottom_at": "zone-boundary point k = (1, 0, 0)", "valence_split_off_energy_eV": 0.14, "valence_spin_splitting_meV": 0, "valence_spin_splitting_coefficient_α_eV_Å": 0, "conduction_spin_splitting_meV": 0, "conduction_spin_splitting_coefficient_α_eV_Å": 0}, "structure": {"cell": {"a": 9.442, "b": 6.84, "c": 7.778, "beta": 114.43}, "sites": [["Sr", "4e", 0, 0.4547, 0.25], ["Rh", "4a", 0, 0, 0], ["F", "4e", 0, 0.0783, 0.25], ["F", "8f", 0.0134, 0.2869, 0.9717], ["F", "8f", 0.2267, 0.0245, 0.6172]], "relaxed_in": "r²SCAN", "starting_structure": "a calculated one from the Alexandria database"}, "ground_state": {"method": "r²SCAN", "program": "dft", "energy_above_hull_meV_per_atom": 48, "magnetic_order": "none"}, "notes_on_the_results": {"notes": ["Without the coupling, the valence edge at the zone-boundary point k = (1, 0, 0) has three levels within 121 meV. With it, the second pair of levels there lies 102 meV lower than the first, and the third 216 meV lower. That fits one threefold level which the crystal field has split, with a split-off energy of 143 meV, though the levels' orbitals weren't examined.", "Without the coupling, the conduction edge isn't a threefold level that lies clear of the other bands, so it gets no split-off energy.", "The remaining notes are on the crystal's structure and ground state.", "Another structure of this formula, one built by analogy with a form of SrFeF₅, in space group P2_1/c, lies 46 meV per atom below the crystal."]}, "run_times": {"this_property": ["r²SCAN+SOC single point with band energies (14 atoms, 45 k-points, with a search for the band edges over many further k-points): 13 s on 16 vCPUs (AMD EPYC)."]}}